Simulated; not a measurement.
{"formula": "Sr3Ca4Bi4", "space_group": "Immm", "property": "plasma frequency and Fermi velocity", "method": {"name": "r²SCAN+rVV10", "program": "The DFT code and BoltzTraP2 26.3.1", "known_error": "In our tests on 28 metals, its plasma frequencies missed the measured ones by 13% in the median and were mostly too high, most of all in the magnets Fe and FeSn, at 1.7 and 2.6 times the measured."}, "notes": ["BoltzTraP2 interpolated the bands from 250 irreducible k-points. The sums over the Fermi surface are at 300 K, without spin–orbit coupling. The plasma frequency is Drude's, unscreened. All electrons are taken to have one mean free path λ, which isn't calculated. Correlations that make electrons heavier are left out.", "These are the figures of the magnetic order that is given, and can change much with that order."], "caution": "The crystal's structure or ground state is in some doubt; see the notes after the results.", "structure": {"cell": {"a": 4.698, "b": 9.695, "c": 17.208}, "sites": [["Sr", "2a", 0, 0, 0], ["Sr", "4j", 0.5, 0, 0.3955], ["Ca", "8l", 0, 0.3023, 0.3254], ["Bi", "4h", 0, 0.2218, 0.5], ["Bi", "4i", 0, 0, 0.2354]], "relaxed_in": "r²SCAN+rVV10", "starting_structure": "a calculated one from the Alexandria database"}, "values": {"plasma_frequency_eV": 1.49, "rms_fermi_velocity_1e5_m_per_s": 3.05, "resistivity_times_mean_free_path_1e-16_ohm_m2": 72.2, "lowest_plasma_frequency_eV": 0.45, "highest_plasma_frequency_eV": 1.86, "resistivity_times_mean_free_path_along_best_axis_1e-16_ohm_m2": 47.7, "resistivity_times_mean_free_path_along_worst_axis_1e-16_ohm_m2": 624, "spin_polarisation_of_current_percent": 99}, "ground_state": {"method": "r²SCAN+rVV10", "program": "dft", "energy_above_hull_meV_per_atom": 102, "magnetic_order": "ferromagnetic", "kind_of_order_is_decided_in_this_method": false}, "notes_on_the_results": {"notes": ["The plasma frequency is 1.86 eV along b, 1.73 along a and 0.45 along c, with a root mean square of 1.49.", "The resistivity times λ is 47.7 × 10⁻¹⁶ Ω m² along b, 52.7 along a and 624 along c, with a harmonic mean of 72.2.", "The mean plasma frequency is 1.49 eV for the majority spin and 0.11 eV for the minority spin, which add in squares. In these sums the two spins have 0.33 and 0.00 states per eV and atom. With one relaxation time, the current's spin polarisation is 99%, in favour of the majority spin.", "The remaining notes are on the crystal's structure and ground state.", "DFT often gives a metal weak moments that the real one lacks, so this one's may not be real."]}, "run_times": {"this_property": ["r²SCAN+rVV10 single point with band energies, 5 runs (11 atoms, 225 k-points, spin-polarised): from 14 s (bands at 48 k-points) to 47 s (bands at 320 k-points) on 16 vCPUs (AMD EPYC), summing to 2.4 min.", "BoltzTraP2, band interpolation and Boltzmann transport, 3 runs (11 atoms, 7 bands): from 3 s (48 irreducible k-points) to 4 s (98 irreducible k-points) on 4 vCPUs (AMD EPYC), summing to 10 s.", "Together these used 39 vCPU-minutes."]}}